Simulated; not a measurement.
{"formula": "Ca3UP4", "space_group": "P2/c", "property": "orbital make-up of the electronic states", "method": {"name": "r²SCAN, with Löwdin's projections of the states", "program": "our DFT code", "known_error": "In our tests on 61 crystals, our DFT code and VASP agreed within 0.05 eV on a centre and 1 point on a share nine times in ten, but another choice of orbitals often changes a share by 10 to 60% of itself, and typically moves a centre by 0.1 eV, or by 0.3 for an early metal's d and 0.7 for a metal's p."}, "notes": ["Our DFT code projects the states on free atoms' orbitals, made orthogonal by Löwdin's method, and our own script averages over energy, so counts and shares are approximate.", "A shell's centre is the mean energy of the middle 80% of its filled states, over all its element's atoms, and its marks are the means around their 10% and 90% points. Its count includes its share of the bonds, so a formally empty shell has one too.", "Energies are from the valence-band top, and states are counted down to −12 eV, or −17 for U 6d and P 3p. A shell may have gaps between its marks, so its centre is a mean and needn't be a level. Weight in a distant band can pull a mark far out, and the centre too.", "In reality the 5f states of U are much changed by spin–orbit coupling and by correlation, which are left out, so their figures are only a rough guide.", "The shares of the highest filled and the lowest empty state are means over any states that are degenerate with them. Those within 0.3 eV can differ, since a flatter band nearby can outweigh that state.", "The rest of the states lies in shells that aren't named, such as most elements' outer s, or in no orbital, as between the atoms. Most metals' empty p shells aren't projected on, so their neighbours' counts and shares take in part of that weight.", "The empty d shell of Ca is projected on for the shares, and not for the counts.", "The d shells of Ca and U are wide enough to take in part of the neighbours' states, so their weight in the filled states can be too high.", "The remaining notes are on the crystal's structure and ground state.", "With spin–orbit coupling a gap in r²SCAN is usually too narrow, so it needn't be nearer the real one than the gap without."], "structure": {"cell": {"a": 7.043, "b": 8.164, "c": 7.063, "beta": 109.92}, "sites": [["Ca", "2e", 0, 0.1189, 0.25], ["Ca", "2e", 0, 0.6266, 0.25], ["Ca", "2f", 0.5, 0.8773, 0.25], ["U", "2f", 0.5, 0.3685, 0.25], ["P", "4g", 0.2619, 0.144, 0.0206], ["P", "4g", 0.2832, 0.3928, 0.4982]], "relaxed_in": "r²SCAN", "starting_structure": "a calculated one from the Alexandria database"}, "values": {"filled_shells": {"U 6d": {"electrons_per_atom": 3.1, "centre_eV": null, "lower_mark_eV": null, "upper_mark_eV": -0.9}, "U 5f": {"electrons_per_atom": 2.7, "centre_eV": -0.53, "lower_mark_eV": -1.5, "upper_mark_eV": -0.1}, "P 3p": {"electrons_per_atom": 4.2, "centre_eV": -1.13, "lower_mark_eV": -2.5, "upper_mark_eV": -0.2}}, "shares_within_0.3_eV_of_the_valence_band_top_percent": {"P 3p": 61, "U 5f": 23, "Ca 3d": 12, "U 6d": 1, "the rest": 2}, "shares_within_0.3_eV_of_the_conduction_band_bottom_percent": {"U 5f": 91, "Ca 3d": 4, "P 3p": 2, "U 6d": 2, "the rest": 1}, "shares_of_the_highest_filled_state_percent": {"P 3p": 71, "Ca 3d": 17, "U 5f": 9, "U 6d": 1, "the rest": 2}, "shares_of_the_lowest_empty_state_percent": {"U 5f": 93, "Ca 3d": 5, "the rest": 1}}, "ground_state": {"method": "r²SCAN", "program": "our DFT code", "energy_above_hull_meV_per_atom": 57, "magnetic_order": "none"}, "notes_on_the_results": {"notes": ["Part of U 6d lies far down, among the s bands, which pull its lower mark down to −8.8 eV, and can pull its centre too, which comes out at −3.04 eV, so neither is given as a value.", "The remaining notes are on the crystal's structure and ground state.", "At its size, the gap in r²SCAN is typically 20 to 40% too narrow, by our tests, and can be under half the real one."]}, "run_times": {"this_property": ["Our DFT code, r²SCAN single point with density of states, 2 runs (16 atoms, 100 k-points, 567-point k-mesh for the density of states): 82 s to 1.9 min each on 16 vCPUs (Intel Xeon).", "Of these, the runs added for the analysis of the shells (methods run: r²SCAN) used 30 vCPU-minutes.", "Of these, the runs added for the analysis of the band edges (methods run: r²SCAN) used 22 vCPU-minutes.", "A calculation may also rest on runs that weren't added for it."]}}